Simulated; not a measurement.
{"formula": "YAu2Zn", "space_group": "Pnma", "property": "orbital make-up of the electronic states", "method": {"name": "r²SCAN, with Löwdin's projections of the states", "program": "our DFT code", "known_error": "In our tests on 61 crystals, our DFT code and VASP agreed within 0.05 eV on a centre and 1 point on a share nine times in ten, but another choice of orbitals often changes a share by 10 to 60% of itself, and typically moves a centre by 0.1 eV, or by 0.3 for an early metal's d and 0.7 for a metal's p."}, "notes": ["Our DFT code projects the states on free atoms' orbitals, made orthogonal by Löwdin's method, and our own script averages over energy, so counts and shares are approximate.", "A shell's centre is the mean energy of the middle 80% of its filled states, over all its element's atoms, and its marks are the means around their 10% and 90% points. Its count includes its share of the bonds, so a formally empty shell has one too.", "In our tests against measurement (in arXiv:1505.05245 and arXiv:2007.11150), r²SCAN put the d states of Zn and Cd 1.6 to 3.2 eV too high.", "Energies are from the Fermi level, and states are counted down to −12 eV, or −17 for Y 4d and Zn 3d. A shell may have gaps between its marks, so its centre is a mean and needn't be a level. Weight in a distant band can pull a mark far out, and the centre too.", "Densities of states are of both spins, and are converged to about 5%, except beside narrow peaks and in dips. Those at the Fermi level are averaged over about 0.1 eV, so beside a steep edge they take in its tail.", "The d shell of Y is wide enough to take in part of the neighbours' states, so its weight in the filled states and at the Fermi level can be too high.", "These states are calculated without spin–orbit coupling, which would split Au 5d."], "caution": "Some of these results are doubtful; see the notes after them.", "structure": {"cell": {"a": 7.251, "b": 4.361, "c": 10.005}, "sites": [["Y", "4c", 0.2316, 0.25, 0.1743], ["Au", "4c", 0.064, 0.25, 0.8552], ["Au", "4c", 0.2404, 0.25, 0.471], ["Zn", "4c", 0.4376, 0.25, 0.8875]], "relaxed_in": "r²SCAN", "starting_structure": "a calculated one from the Alexandria database"}, "values": {"filled_shells": {"Y 4d": {"electrons_per_atom": 2.3, "centre_eV": -2.85, "lower_mark_eV": -6.6, "upper_mark_eV": -0.2}, "Au 5d": {"electrons_per_atom": 9.7, "centre_eV": -5.02, "lower_mark_eV": -6.4, "upper_mark_eV": -3.7}, "Zn 3d": {"electrons_per_atom": 10.0, "centre_eV": -7.57, "lower_mark_eV": -7.8, "upper_mark_eV": -6.6}}, "states_at_the_fermi_level_per_eV_per_atom": 0.55, "mean_states_per_eV_per_atom_in_ranges_from_the_fermi_level": {"−1.5 to 0 eV": 0.36, "−0.3 to 0 eV": 0.52, "0 to 0.3 eV": 0.54, "0 to 1.5 eV": 0.47}, "shares_at_the_fermi_level_percent": {"Y 4d": 46, "Au 5d": 7, "the rest": 47}, "states_at_the_fermi_level_per_eV_per_atom_of_its_element": {"Y 4d": 1.02, "Au 5d": 0.072, "Zn 3d": 0.008}}, "ground_state": {"method": "r²SCAN", "program": "our DFT code", "energy_above_hull_meV_per_atom": 31, "magnetic_order": "none"}, "notes_on_the_results": {"notes": ["Within 1.5 eV of the Fermi level the density of states, per eV and atom and averaged over about 0.1 eV, is highest (0.61) at +0.65 eV. It stays above half of that from −0.72 to +1.23 eV. Within 1.5 eV of the Fermi level it is lowest (0.23) at −0.95 eV.", "The rest of the states lies in shells that aren't named, such as most elements' outer s, or in no orbital, as between the atoms. At the Fermi level it is so large that the named shells are a poor description. Most metals' empty p shells aren't projected on, so their neighbours' counts and shares take in part of that weight."]}, "run_times": {"this_property": ["Our DFT code, r²SCAN single point with density of states (16 atoms, 160 k-points, 945-point k-mesh for the density of states): 26 s on 16 vCPUs (AMD EPYC)."]}}